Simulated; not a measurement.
{"formula": "C14H4N4F6", "space_group": "P-1", "property": "relaxed structure and formation energy", "method": {"name": "r²SCAN+rVV10", "program": "dft", "known_error": "On molecular and organic crystals with hydrogen in our tests, none with a Hubbard U, it put 14 formation energies 0.1 eV per atom below their measured enthalpies, and made volumes 5% too small, on average. Its competing phases and elements may have used any of our builds. Put on one zero, their energies agreed within 0.13 meV per atom in nine of ten, but about one magnetic run in fifty ended in another state."}, "notes": ["The hull is built from a list of measured and predicted phases of these elements, in the same method. Most of those were relaxed by a learned potential and then loosely by DFT, which in a few left the potential's cell as it was.", "The cohesive energy is relative to free atoms, and not to free molecules.", "An organic compound can lie far above the hull and still keep, since its bonds change only over high barriers.", "A label such as C1 counts that element's sites, in the structure's order.", "The formation energy is relative to graphite, H₂ molecules, N₂ molecules and F₂ molecules.", "Our list of phases has no other structure of this formula, so none was compared.", "In a crystal of molecules, the gap in r²SCAN+rVV10 was typically 35 to 45% narrower than by G₀W₀ in our tests."], "values": {"formation_energy_eV_per_atom": -0.452, "energy_above_hull_meV_per_atom": 226, "cohesive_energy_eV_per_atom": 5.52, "band_gap_eV": 2.28, "gap_is_direct": false, "least_direct_gap_eV": 2.32, "density_g_per_cm3": 1.93, "volume_Å3_per_atom": 10.51, "magnetic_order": "none", "dimensions_of_bonding": 0, "is_polar": false, "nearest_neighbours_Å": {"C–H": 1.08, "C–F": 1.33, "C–N": 1.33, "C–C": 1.36}, "neighbours": {"C1 and C4": "1 N at 1.34 Å and 2 C at 1.41 to 1.43 Å", "C2": "3 C (1 at 1.40 and 2 at 1.41 Å)", "C3 and C5": "1 H at 1.08 to 1.09 Å and 2 C at 1.36 to 1.43 Å (C–C–C 120 to 121°)", "C6": "2 N at 1.33 Å (130° apart) and 1 C at 1.52 Å", "C7": "3 F (1 at 1.33, 1 at 1.34 and 1 at 1.35 Å) and 1 C at 1.52 Å", "H1 and H2": "1 C at 1.08 to 1.09 Å", "N1 and N2": "2 C at 1.33 to 1.34 Å (115 to 116° apart)", "F1, F2 and F3": "1 C at 1.33 to 1.35 Å"}, "lowest_mixture_of_other_formulas": [{"formula": "C", "share_of_atoms": 0.467}, {"formula": "NH4(HF)3F", "space_group": "R3c", "share_of_atoms": 0.245, "formation_energy_eV_per_atom": -1.365, "structure_is_from": "the Materials Project"}, {"formula": "CF4", "space_group": "C2/c", "share_of_atoms": 0.166, "formation_energy_eV_per_atom": -2.036, "structure_is_from": "the Materials Project"}, {"formula": "N2", "space_group": "P4_2/mnm", "share_of_atoms": 0.122, "formation_energy_eV_per_atom": -0.047, "structure_is_from": "the Materials Project"}], "energy_above_that_mixture_meV_per_atom": 226}, "measured": ["Measured at 100 K: a = 4.693 Å, b = 8.435 Å, c = 8.485 Å, α = 103.87°, β = 102.72° and γ = 99.71° (Journal of Organic Chemistry, 2012; COD 4027304). The relaxed volume is 4.8% smaller. In the measured cell, the relaxed fractional coordinates put every atom but H within 0.12 Å of its measured place, and every H within 0.20 Å. A measured place of H is often rough, above all where it was found with X-rays, which hardly see H and put it too near the atom that it is bonded to.", "Measured: volume 11.05 Å³/atom (100 K, diffraction)."], "structure": {"cell": {"a": 4.58, "b": 8.364, "c": 8.471, "alpha": 105.83, "beta": 103.53, "gamma": 99.4}, "sites": [["C", "2i", 0.0067, 0.2089, 0.4612], ["C", "2i", 0.0465, 0.0425, 0.4462], ["C", "2i", 0.1358, 0.7121, 0.4146], ["C", "2i", 0.1848, 0.9643, 0.3231], ["C", "2i", 0.2301, 0.7963, 0.3115], ["C", "2i", 0.2243, 0.2032, 0.2463], ["C", "2i", 0.3252, 0.3037, 0.1351], ["H", "2i", 0.1627, 0.5835, 0.4047], ["H", "2i", 0.3387, 0.7381, 0.2174], ["N", "2i", 0.1013, 0.2902, 0.3592], ["N", "2i", 0.2737, 0.0473, 0.2204], ["F", "2i", 0.0922, 0.3628, 0.0609], ["F", "2i", 0.4224, 0.2114, 0.012], ["F", "2i", 0.4428, 0.5573, 0.7678]], "relaxed_in": "r²SCAN+rVV10", "before_relaxation": {"source": "a measured one from the Crystallography Open Database", "space_group": "P-1", "cell": {"a": 4.693, "b": 8.435, "c": 8.485, "alpha": 103.87, "beta": 102.72, "gamma": 99.71}, "sites": [["C", "2i", 0.0131, 0.2085, 0.4604], ["C", "2i", 0.0496, 0.044, 0.4466], ["C", "2i", 0.1297, 0.7156, 0.4166], ["C", "2i", 0.1878, 0.9698, 0.3262], ["C", "2i", 0.2274, 0.8018, 0.3147], ["C", "2i", 0.2357, 0.2092, 0.2486], ["C", "2i", 0.3396, 0.3095, 0.1369], ["H", "2i", 0.1557, 0.6047, 0.4068], ["H", "2i", 0.3228, 0.7507, 0.2349], ["N", "2i", 0.1113, 0.2932, 0.3594], ["N", "2i", 0.2827, 0.0548, 0.2241], ["F", "2i", 0.1156, 0.3663, 0.0586], ["F", "2i", 0.4432, 0.2222, 0.0201], ["F", "2i", 0.444, 0.5541, 0.7712]]}}, "notes_on_the_results": {"notes": ["DFT reaches this structure both by itself and after a learned potential has taken the relaxation's first steps. No distortion of lower symmetry was looked for, except any that an order of spins or orbitals brings, so the crystal may be unstable against one.", "The strongest bonds, judged by their lengths, form separate C₁₄H₄N₄F₆ groups, and the shortest contact between those is H–N at 2.33 Å. Between atoms other than H it is F–F at 2.93 Å.", "No moments survive from a start with parallel spins.", "The band gap is indirect, from the zone-boundary point k = (0, 0.5, −0.5) to the zone-boundary point k = (−0.5, 0.5, 0.5). The least direct gap lies at the zone-boundary point k = (−0.5, 0.5, 0.5). Here k is in the reciprocal axes of the conventional cell."]}, "run_times": {"relaxation_and_ground_state": ["The learned potential PET-MAD, first guess at the structure, which DFT may not use (28 atoms): 26 s on 4 vCPUs (AMD EPYC).", "r²SCAN+rVV10 single point, 2 runs (28 atoms, 36 k-points, spin-polarised): 8 to 9 s each on 16 vCPUs (AMD EPYC).", "r²SCAN+rVV10 relaxation, 5 runs (28 atoms): from 8 s (36 k-points, 2 steps) to 24 s (36 k-points, 15 steps) on 16 vCPUs (AMD EPYC), summing to 73 s.", "r²SCAN+rVV10 single point with band energies, 2 runs (28 atoms, 36 k-points): 11 s (bands at 130 k-points) and 12 s (bands at 68 k-points) on 16 vCPUs (AMD EPYC).", "Together these used 32 vCPU-minutes."]}}